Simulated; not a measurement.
{"stack_from_the_bottom_up": "Ru(0001) | Ir(111)", "subject": "The electrical resistance and the adhesion of a clean, sharp join of two conductors, as at the floor of a via in a chip's wiring.", "series": ["Joins of Ru(0001) and Ir(111) (what changes is the share of the two first planes' atoms that have changed places)", "Sharp joins of Ir and Ru (what changes is their faces or their orientation, and with those the strains of the match)", "Sharp joins with Ru(0001) (what changes is the other conductor, and with it the match of the lattices)", "Sharp joins with Ir(111) (what changes is the other conductor, and with it the match of the lattices)"], "method": {"structure": "Plane-wave PAW r²SCAN in our DFT code, at 0 K, with a smooth cutoff centred on 570 eV and no spin–orbit coupling. The slab has 40 atoms and 25 Å², with vacuum beyond it and a dipole correction. Its crystals share one plane lattice, at which each bulk was relaxed along the normal. Each lead's outer planes keep that bulk's spacing, and the upper ones move as one block. The rest was relaxed with 28 k-points in the plane and 0.2 eV of Gaussian smearing, without spin.", "search": "The learned potentials PET-MAD-XS and PET-MAD proposed forms, in 360 relaxations and short anneals. Those varied each crystal's translation and twin, and the number of each lead's atoms at its face (by whole formula units), which come from or go to its bulk. 2 of 2 independent searches ended within 0.01 J/m² of PET-MAD's lowest. r²SCAN relaxed 4 forms, and the lowest that kept both leads' crystals whole is given. The faces, their terminations and orientation, and the repeat were chosen, and not searched. The interfaces were kept sharp, so mixing and reaction weren't tried.", "resistance": "Landauer transmission at zero bias between two semi-infinite perfect crystals, from plane-wave PAW DFT in our DFT code, in r²SCAN, PBEsol, LAK (the meta-GGA of Lebeda, Aschebrock and Kümmel) and PBEsol+SOC (with spin–orbit coupling), all on one structure. The junction's potential comes from a slab of 80 atoms, with about 15 Å or more of each crystal, k-points that span 38 Å or more, a Gaussian smearing of 0.1 eV and no search for lower electronic states. Each crystal's potential comes from a bulk run of its own. The plane waves fade out smoothly around 570 eV in r²SCAN, 360 eV in PBEsol, 570 eV in LAK and 360 eV in PBEsol+SOC. The conductance per area, G, is averaged over the electrons' energies at 300 K, with the atoms at rest, and is summed over 1,720 inequivalent k-points in r²SCAN, which the program refined. With G₁ and G₂ the perfect crystals' ballistic conductances, the specific resistance is 1/G − (1/G₁ + 1/G₂)/2, a formula that takes the arriving electrons' directions to be randomised. 1 fΩ m² is 10⁻¹⁵ Ω m².", "adhesion": "The work of adhesion parts two materials. A bare lead is left with a perfect, pure face, for which any atoms come from or go to its bulk. Each half keeps the stack's plane lattice, and was shaken and relaxed by r²SCAN, with no search for reconstructions. The energies are single points with 66 k-points and 0.15 eV of smearing, extrapolated to none, each with a search for lower electronic states, which tries other magnetic orders in r²SCAN only. PBEsol and RPBE use r²SCAN's structures, scaled evenly to their own mean volume of the two leads."}, "checks_and_errors": {"resistance": "This method missed its lab check. On sharp joins of 27 pairs of elemental metals, the main method differed from the resistances measured in cold, mostly sputtered multilayers by a factor of 1.8 on average, with 16 too high, and several off by over threefold. A magnet counted by a quarter of the sum of its two spins' resistances. Without the 4 pairs that mix most in those samples the mean factor was 1.6. Where two pairs' measurements differ by over 75%, it ordered them rightly 83% of the time. Through a layer of h-BN it was many orders of magnitude under the one measurement, whose transferred sheet may not have been in clean contact. We found no usable measurement for a conducting liner, a residue or a compound's join. As a second code, SIESTA with TBtrans repeated 88 of our smaller junctions in PBEsol, on the same structures and by the same formula. Of those, 53 had a liner or residue, and 81 were drawn at random. It gave no result on 2 more. It hadn't finished 2 more. Our DFT code's whole resistance differed from SIESTA's by a median 1.9%, and by at most 17%.", "adhesion": "Works of adhesion missed our lab check, on 12 similar pairs, nearly all with Cu. Clean cells at 0 K differed from the measurements, most of which were made hot, by 99% of their size on average (10 too high).", "our_tests_of_these_stacks": "In 12 stacks, longer leads with refined k-points moved the resistance by under 4%, but by 9% through graphene. In eight, denser k-points moved the work by under 1%. Relaxing 4 Å more of each lead moved the work by up to 3%, and the resistance by up to 4% in six joins and by 5, 9 and 21% through three crystalline films. In 12 joins drawn at random, a search of twice the effort from another seed found a form over 0.01 J/m² lower once, by 0.02 J/m². Another orientation can change both values far more.", "limits": "A real join is often rough, mixed or contaminated. A small repeat has no widely spaced misfit dislocations, and fixes the crystals' orientation and strain."}, "layers_in_r²SCAN": {"lower Ru": {"crystal": "hcp", "surface_cells": 4, "principal_strains_in_the_plane_percent": [0.3, 0.3], "strain_along_the_normal_percent": -0.1}, "upper Ir": {"crystal": "fcc", "surface_cells": 4, "principal_strains_in_the_plane_percent": [-0.3, -0.3], "strain_along_the_normal_percent": 0.1, "least_angle_between_its_closest_rows_and_those_of_the_crystal_below_deg": 0}, "atoms_added_to_the_lower_and_the_upper_lead's_perfect_face": [0, 0]}, "resistance": {"by_method": {"r²SCAN": {"specific_resistance_fOhm_m2": 0.307, "conductance_per_fOhm_m2": 1.153, "perfect_crystal's_ballistic_conductance_per_fOhm_m2": {"lower Ru": 1.68, "upper Ir": 1.9}, "percent_of_channels_reflected": {"lower Ru": 31.4, "upper Ir": 39.4}, "percent_that_must_reflect_for_want_of_a_channel_at_the_same_wavevector_of_this_cell": {"lower Ru": 11.0, "upper Ir": 21.0}, "program's_estimate_of_the_k_sum's_error_in_the_conductance_percent": 0.5}, "PBEsol": {"specific_resistance_fOhm_m2": 0.305, "conductance_per_fOhm_m2": 1.147, "perfect_crystal's_ballistic_conductance_per_fOhm_m2": {"lower Ru": 1.65, "upper Ir": 1.9}, "percent_of_channels_reflected": {"lower Ru": 30.4, "upper Ir": 39.6}, "percent_that_must_reflect_for_want_of_a_channel_at_the_same_wavevector_of_this_cell": {"lower Ru": 11.0, "upper Ir": 23.0}, "change_in_the_resistance_on_every_other_k_point_percent": 5.5}, "LAK": {"specific_resistance_fOhm_m2": 0.32, "conductance_per_fOhm_m2": 1.132, "perfect_crystal's_ballistic_conductance_per_fOhm_m2": {"lower Ru": 1.69, "upper Ir": 1.87}, "percent_of_channels_reflected": {"lower Ru": 32.9, "upper Ir": 39.4}, "percent_that_must_reflect_for_want_of_a_channel_at_the_same_wavevector_of_this_cell": {"lower Ru": 11.0, "upper Ir": 20.0}, "program's_estimate_of_the_k_sum's_error_in_the_conductance_percent": 0.5}, "PBEsol+SOC": {"specific_resistance_fOhm_m2": 0.319, "conductance_per_fOhm_m2": 1.112, "perfect_crystal's_ballistic_conductance_per_fOhm_m2": {"lower Ru": 1.63, "upper Ir": 1.83}, "percent_of_channels_reflected": {"lower Ru": 31.7, "upper Ir": 39.1}, "percent_that_must_reflect_for_want_of_a_channel_at_the_same_wavevector_of_this_cell": {"lower Ru": 11.0, "upper Ir": 21.0}, "change_in_the_resistance_on_every_other_k_point_percent": 2.1}}, "range_across_methods_as_percent_of_their_mean": 4.6, "what_it_adds_to_a_via_of_10_by_10_nm_in_r²SCAN_ohm": 3.07, "specific_resistance_if_the_join_scattered_every_electron_at_random_from_r²SCAN's_leads_fOhm_m2": 0.56}, "adhesion": {"lower Ru | upper Ir": {"work_of_adhesion_J_m2": {"r²SCAN": 5.5, "PBEsol": 5.86, "RPBE": 4.62}, "work_functions_of_the_parted_faces_in_r²SCAN_eV": {"lower half": 4.95, "upper half": 5.57}}}, "other_low_forms": [{"r²SCAN_energy_over_the_given_form_J_m2": 0.03, "r²SCAN_specific_resistance_fOhm_m2": 0.321}], "with_copper_for_comparison": {"Cu(111) | Ru(0001)": {"specific_resistance_fOhm_m2": {"r²SCAN": 1.05, "PBEsol": 1.06, "LAK": 1.04}, "work_of_adhesion_J_m2": {"r²SCAN": 3.33, "PBEsol": 3.56, "RPBE": 2.57}}, "Cu(111) | Ir(111)": {"specific_resistance_fOhm_m2": {"r²SCAN": 0.486, "PBEsol": 0.488, "LAK": 0.503, "PBEsol+SOC": 0.496}, "work_of_adhesion_J_m2": {"r²SCAN": 3.39, "PBEsol": 3.57, "RPBE": 2.62}}}, "bonds_and_charges_in_r²SCAN": {"lower Ru | upper Ir": {"spacing_of_the_two_first_layers_A": 2.17, "their_ranges_of_heights_A": [0.0, 0.0], "pairs_of_the_two_materials": {"Ru-Ir": {"shortest_A": 2.68, "within_3.43_A": {"per_nm2": 47.1, "mean_A": 2.68}}}, "atoms_at_the_interface": {"lower Ru": {"Ru": {"atoms": 4, "mean_bader_charge_e": 0.11}}, "upper Ir": {"Ir": {"atoms": 4, "mean_bader_charge_e": -0.11}}}}, "the leads' deeper relaxed planes": {"lower Ru": {"Ru": {"atoms": 8, "mean_bader_charge_e": 0.0}}, "upper Ir": {"Ir": {"atoms": 8, "mean_bader_charge_e": -0.01}}}, "net_bader_charge_e_per_nm2": {"lower Ru": 1.9, "upper Ir": -1.9}}, "structure": {"about": "The relaxed slab. Its first 8 atoms and its next 8 are perfect crystal, which the lower and the upper lead continue.", "cell_A": [[5.4232, 0.0, 0.0], [-2.7116, 4.6966, 0.0], [0.0, 0.0, 33.0]], "atoms_A": [["Ru", 0.0, 0.0, 8.628], ["Ru", -1.356, 2.348, 8.628], ["Ru", 2.712, 0.0, 8.628], ["Ru", 1.356, 2.348, 8.628], ["Ru", -1.356, 3.914, 6.5], ["Ru", 0.0, 1.566, 6.5], ["Ru", 1.356, 3.914, 6.5], ["Ru", 2.712, 1.566, 6.5], ["Ir", 0.004, -0.001, 23.858], ["Ir", 2.715, -0.001, 23.858], ["Ir", 1.36, 2.348, 23.858], ["Ir", -1.352, 2.348, 23.858], ["Ir", 1.36, 0.782, 26.081], ["Ir", 4.071, 0.782, 26.081], ["Ir", 2.715, 3.13, 26.081], ["Ir", 0.004, 3.13, 26.081], ["Ru", -1.352, 3.914, 15.0], ["Ru", 0.003, 1.566, 15.0], ["Ru", 1.359, 3.914, 15.0], ["Ru", 2.715, 1.566, 15.0], ["Ru", 0.003, 0.0, 12.89], ["Ru", -1.353, 2.348, 12.89], ["Ru", 2.715, 0.0, 12.89], ["Ru", 1.359, 2.348, 12.89], ["Ru", -1.355, 3.916, 10.751], ["Ru", 0.001, 1.567, 10.751], ["Ru", 1.357, 3.916, 10.751], ["Ru", 2.713, 1.567, 10.751], ["Ir", -1.352, 2.349, 17.173], ["Ir", 1.359, 2.349, 17.173], ["Ir", 2.715, 0.001, 17.173], ["Ir", 0.003, 0.001, 17.173], ["Ir", 0.003, 3.131, 19.429], ["Ir", 2.715, 3.131, 19.429], ["Ir", 4.071, 0.783, 19.429], ["Ir", 1.359, 0.783, 19.429], ["Ir", 1.361, 3.913, 21.656], ["Ir", -1.35, 3.913, 21.656], ["Ir", 0.005, 1.565, 21.656], ["Ir", 2.717, 1.565, 21.656]]}, "run_times": ["r²SCAN relaxation of a bulk crystal, in our DFT code, 2 runs (1 to 2 atoms): 6 to 9 s each on 8 vCPUs (AMD EPYC).", "r²SCAN relaxation of the bulk crystals on their common plane lattice, in our DFT code (2 atoms): 16 s on 16 vCPUs (AMD EPYC).", "search for the stack's forms with the learned potentials PET-MAD-XS and PET-MAD, 2 runs (40 atoms): 144 to 178 s each on 16 vCPUs (AMD EPYC, Intel Xeon).", "r²SCAN relaxation of the stack, in our DFT code, 4 runs (40 atoms): 65 to 372 s each on 16 vCPUs (AMD EPYC, Intel Xeon).", "r²SCAN single point, in our DFT code, 4 runs (20 to 40 atoms): 153 to 805 s each on 16 vCPUs (AMD EPYC).", "r²SCAN relaxation of one of the parted halves, in our DFT code, 2 runs (20 atoms): 22 to 30 s each on 16 vCPUs (AMD EPYC).", "PBEsol relaxation of a bulk crystal, in our DFT code, 2 runs (1 to 2 atoms): 5 to 10 s each on 8 vCPUs (AMD EPYC).", "PBEsol single point, in our DFT code, 2 runs (20 atoms): 76 to 83 s each on 16 vCPUs (AMD EPYC).", "RPBE relaxation of a bulk crystal, in our DFT code, 2 runs (1 to 2 atoms): 5 to 11 s each on 8 vCPUs (AMD EPYC).", "RPBE single point, in our DFT code, 2 runs (20 atoms): 75 to 88 s each on 16 vCPUs (AMD EPYC).", "PBEsol single point, in our DFT code (40 atoms): 20 s on one H200.", "RPBE single point, in our DFT code (40 atoms): 22 s on one H200.", "r²SCAN transmission in our DFT code (80 atoms): 44 s on one H100.", "r²SCAN transmission in our DFT code, 2 runs (80 atoms): 38 to 128 s each on one H200.", "PBEsol transmission in our DFT code (80 atoms): 33 s on one H200.", "LAK transmission in our DFT code, 2 runs (80 atoms): 39 to 141 s each on one H200.", "PBEsol+SOC transmission in our DFT code (80 atoms): 150 s on one H200."]}